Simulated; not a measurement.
{"formula": "C24H22Br6N4O2Pt", "space_group": "P-1", "property": "electric field gradients and quadrupole couplings", "method": {"name": "r²SCAN+rVV10", "program": "dft", "known_error": "In our tests on 74 crystals, 83 quadrupole couplings of various elements lay typically 10% from the measured ones, and within 25% four times in five, though small ones can be far off."}, "notes": ["The gradients are for atoms at rest. Vzz is the tensor's principal value of largest size. A coupling is the size of eQVzz/h, for the isotope's tabulated quadrupole moment Q (Stone, IAEA, INDC(NDS)-0833, 2021). A site's number counts its element's sites in the structure's order.", "Spin–orbit coupling is left out, which can move the gradients at and beside Pt. In our tests it moved some heavy elements' by next to nothing, and Bi's in Bi₂Se₃ by over half.", "Our tests had no ²H, and no ¹⁴N in a molecule. Where water or a CH₃, NH₃ or NH₄ group turns, a measured coupling is an average, and can be far smaller.", "The remaining notes are on the crystal's structure and ground state.", "In a crystal of molecules, the gap in r²SCAN+rVV10 was typically 35 to 45% narrower than by G₀W₀ in our tests."], "caution": "Some of these results are doubtful; see the notes after them.", "structure": {"cell": {"a": 8.198, "b": 9.36, "c": 9.523, "alpha": 82.74, "beta": 72.39, "gamma": 76.35}, "sites": [["N", "2i", 0.3271, 0.2801, 0.4159], ["N", "2i", 0.4506, 0.26, 0.6616], ["H", "2i", 0.091, 0.6597, 0.2813], ["H", "2i", 0.11, 0.7707, 0.4971], ["H", "2i", 0.1443, 0.4336, 0.1457], ["H", "2i", 0.1968, 0.7418, 0.7283], ["H", "2i", 0.2517, -0.0295, 0.5713], ["H", "2i", 0.2911, 0.195, 0.2415], ["H", "2i", 0.3562, 0.0757, 0.4623], ["H", "2i", 0.3338, 0.5854, 0.904], ["H", "2i", 0.4196, 0.865, 0.1964], ["H", "2i", 0.4999, 0.1724, 0.5921], ["H", "2i", 0.4983, 0.6632, 0.0252], ["Pt", "1a", 0, 0, 0], ["C", "2i", 0.1571, 0.5537, 0.3186], ["C", "2i", 0.1877, 0.43, 0.2431], ["C", "2i", 0.1775, 0.6649, 0.5337], ["C", "2i", 0.2112, 0.542, 0.4471], ["C", "2i", 0.2256, 0.6498, 0.6601], ["C", "2i", 0.2719, 0.2951, 0.2966], ["C", "2i", 0.2985, 0.4014, 0.4904], ["C", "2i", 0.3153, 0.511, 0.7068], ["C", "2i", 0.3553, 0.3887, 0.6204], ["C", "2i", 0.368, 0.4916, 0.8367], ["C", "2i", 0.4592, 0.3568, 0.8758], ["C", "2i", 0.502, 0.2416, 0.7835], ["O", "2i", 0.3367, 0.9748, 0.4754], ["Br", "2i", 0.0392, 0.259, 0.9643], ["Br", "2i", 0.0516, 0.9807, 0.2467], ["Br", "2i", 0.3196, 0.9169, 0.8849]], "relaxed_in": "r²SCAN+rVV10", "starting_structure": "a measured one from the Crystallography Open Database"}, "values": {"sites": {"N1": {"Vzz_1e21_V_per_m2": -8.88, "asymmetry": 0.19, "isotope": "14N", "quadrupole_coupling_size_MHz": 4.39, "highest_NQR_line_MHz": 3.51}, "N2": {"Vzz_1e21_V_per_m2": 2.51, "asymmetry": 0.21, "isotope": "14N", "quadrupole_coupling_size_MHz": 1.24, "highest_NQR_line_MHz": 0.997}, "H1": {"Vzz_1e21_V_per_m2": 2.71, "asymmetry": 0.04, "isotope": "2H", "quadrupole_coupling_size_MHz": 0.187, "highest_NQR_line_MHz": 0.142}, "H2": {"Vzz_1e21_V_per_m2": 2.8, "asymmetry": 0.06, "isotope": "2H", "quadrupole_coupling_size_MHz": 0.193, "highest_NQR_line_MHz": 0.148}, "H3": {"Vzz_1e21_V_per_m2": 2.83, "asymmetry": 0.04, "isotope": "2H", "quadrupole_coupling_size_MHz": 0.196, "highest_NQR_line_MHz": 0.149}, "H4": {"Vzz_1e21_V_per_m2": 2.78, "asymmetry": 0.07, "isotope": "2H", "quadrupole_coupling_size_MHz": 0.192, "highest_NQR_line_MHz": 0.148}, "H5": {"Vzz_1e21_V_per_m2": 4.07, "asymmetry": 0.13, "isotope": "2H", "quadrupole_coupling_size_MHz": 0.281, "highest_NQR_line_MHz": 0.22}, "H6": {"Vzz_1e21_V_per_m2": 2.73, "asymmetry": 0.07, "isotope": "2H", "quadrupole_coupling_size_MHz": 0.188, "highest_NQR_line_MHz": 0.145}, "H7": {"Vzz_1e21_V_per_m2": 3.44, "asymmetry": 0.14, "isotope": "2H", "quadrupole_coupling_size_MHz": 0.237, "highest_NQR_line_MHz": 0.186}, "H8": {"Vzz_1e21_V_per_m2": 2.75, "asymmetry": 0.05, "isotope": "2H", "quadrupole_coupling_size_MHz": 0.19, "highest_NQR_line_MHz": 0.145}, "H9": {"Vzz_1e21_V_per_m2": 2.74, "asymmetry": 0.07, "isotope": "2H", "quadrupole_coupling_size_MHz": 0.19, "highest_NQR_line_MHz": 0.146}, "H10": {"Vzz_1e21_V_per_m2": 2.32, "asymmetry": 0.14, "isotope": "2H", "quadrupole_coupling_size_MHz": 0.16, "highest_NQR_line_MHz": 0.126}, "H11": {"Vzz_1e21_V_per_m2": 2.86, "asymmetry": 0.05, "isotope": "2H", "quadrupole_coupling_size_MHz": 0.198, "highest_NQR_line_MHz": 0.151}, "Pt": {"Vzz_1e21_V_per_m2": null}, "C1": {"Vzz_1e21_V_per_m2": 4.01, "asymmetry": 0.18}, "C2": {"Vzz_1e21_V_per_m2": 3.27, "asymmetry": 0.14}, "C3": {"Vzz_1e21_V_per_m2": 3.12, "asymmetry": 0.37}, "C4": {"Vzz_1e21_V_per_m2": 2.98, "asymmetry": 0.18}, "C5": {"Vzz_1e21_V_per_m2": 3.16, "asymmetry": 0.45}, "C6": {"Vzz_1e21_V_per_m2": 3.5, "asymmetry": 0.58}, "C7": {"Vzz_1e21_V_per_m2": 1.94, "asymmetry": 0.75}, "C8": {"Vzz_1e21_V_per_m2": 2.86, "asymmetry": 0.26}, "C9": {"Vzz_1e21_V_per_m2": -2.75, "asymmetry": 0.44}, "C10": {"Vzz_1e21_V_per_m2": 4.24, "asymmetry": 0.14}, "C11": {"Vzz_1e21_V_per_m2": 2.94, "asymmetry": 0.21}, "C12": {"Vzz_1e21_V_per_m2": -3.68, "asymmetry": 0.98}, "O": {"Vzz_1e21_V_per_m2": -14.8, "asymmetry": 0.75, "isotope": "17O", "quadrupole_coupling_size_MHz": 9.14, "highest_NQR_line_MHz": 2.52}, "Br1": {"Vzz_1e21_V_per_m2": 58.6, "asymmetry": 0.01, "Vzz_axis": "towards a neighbouring Pt", "isotope": "79Br", "quadrupole_coupling_size_MHz": 438, "highest_NQR_line_MHz": 219}, "Br2": {"Vzz_1e21_V_per_m2": 56.1, "asymmetry": 0.08, "Vzz_axis": "towards a neighbouring Pt", "isotope": "79Br", "quadrupole_coupling_size_MHz": 419, "highest_NQR_line_MHz": 210}, "Br3": {"Vzz_1e21_V_per_m2": 57.4, "asymmetry": 0.02, "Vzz_axis": "towards a neighbouring Pt", "isotope": "79Br", "quadrupole_coupling_size_MHz": 428, "highest_NQR_line_MHz": 214}}}, "ground_state": {"method": "r²SCAN+rVV10", "program": "dft", "energy_above_hull_meV_per_atom": 202, "magnetic_order": "none"}, "notes_on_the_results": {"notes": ["In 10²¹ V/m², Vzz comes out as +0.8 (asymmetry 0.83) at Pt. That isn't given as a value, since it's what is left of large parts that cancel, on which our codes have disagreed.", "By Löwdin's projections, Br1's p orbital along the axis of Vzz holds 1.48 electrons, and the two across it 1.97 each on average; Br2's p orbital along the axis of Vzz holds 1.48 electrons, and the two across it 1.95 each on average; Br3's p orbital along the axis of Vzz holds 1.48 electrons, and the two across it 1.97 each on average. These counts move charge from anions to cations, so they compare only between sites with like neighbours, and to about 0.03 electron. In our tests such counts followed large changes of a gradient, but not always those of about 10%.", "Where the asymmetry is near 1, Vzz's sign and axis say little."]}, "run_times": {"this_property": ["r²SCAN+rVV10 single point with electric field gradients (59 atoms, 72 k-points): 46 s on 16 vCPUs (Intel Xeon).", "r²SCAN+rVV10 single point (59 atoms, 72 k-points): 88 s on 16 vCPUs (Intel Xeon).", "Together these used 36 vCPU-minutes."]}}